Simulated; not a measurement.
{"fragment": "SiCl2N(CH3)2", "formula": "SiC2H6NCl2", "face": "C49-TiSi₂(021)", "about": "Part of a network of reactions for the thermal atomic layer deposition of TiSi2 on itself. The slab was cut from the crystal at rev-vdW-DF2's lattice (a = 3.537, b = 13.585, c = 3.572 Å), and is 8.6 Å thick, with its lowest 56% of atoms held and Si outermost. In rev-vdW-DF2 it had the lowest surface energy, by only 0.1%, of 34 endings of 9 low-index faces that aren't polar, each in its smallest cell, at chemical potentials midway between those of the film's equilibria with its two neighbouring solids. In rev-vdW-DF2's tests of this slab with Cl, CO and an adatom, a finer k-mesh than the energies' moved an energy of adsorption by up to 0.010 eV (0.7%), a wider cell (where the site was the same) by 0.01 eV (0.8%), and more held layers by 0.04 eV (3.3%), where the percentages are of those energies' mean size. By rev-vdW-DF2's static energies this ending would take up more Si even at the film's Si-poor limit, so a lone fragment here binds to a face that would probably be partly covered. The solid TiSi2 of a cycle's reactions is the usual form, against which this one's static energy is -0.015 eV an atom in rev-vdW-DF2. The film is taken to be this form of the crystal, though it may grow in another, or be amorphous.", "method": "Plane-wave PAW DFT. rev-vdW-DF2 made the structures and vibrations, from starts that learned potentials proposed, and r²SCAN+rVV10, optB88-vdW and RPBE are single points on those structures. optB88-vdW is close kin to rev-vdW-DF2, so their agreement shows little, and RPBE has no dispersion, so it binds large fragments too weakly. A star marks what is adsorbed. Each fragment is alone in its cell on a clean face, where a film that grows is crowded and rough. Energies are electronic, with no zero-point energy unless they say so. The slab is Ti30Si60, with its lowest 50 atoms held, in a cell of 1.36 nm² by 25 Å, with a dipole correction. Its k-mesh is 2×2 shifted for structures and 3×3 for energies, which are extrapolated from a Gaussian smearing of 0.2 eV. Each energy had a search for lower electronic states. rev-vdW-DF2's also tested for a magnet, and the other methods have spin only where it found one. Free molecules and solids were relaxed in rev-vdW-DF2 too, in cells and meshes of their own, and each method has one cutoff for them and the slab. Atoms count as bonded within 1.22 times the sum of their covalent radii plus 0.1 Å, and hollows of different stacking aren't told apart. Wavenumbers are with the slab held still, so by the reduced mass the stretch of a bond to one of its atoms is too low, by up to about half where that atom is much the lighter.", "search": "The learned potential PET-MAD relaxed 112 starts, which were made by docking it at random sites. It then tried 96 changes to the lowest. Another learned potential relaxed 144 more starts. DFT relaxed 5 of the proposed structures.", "known_errors": ["Against 9 binding energies of H, O and small molecules on Ru, Rh and Ir, derived from measurements, the mean absolute error was 0.33 eV (29% of the mean size) in rev-vdW-DF2, 0.49 (43%) in r²SCAN+rVV10, 0.33 (29%) in optB88-vdW and 0.29 (25%) in RPBE. In rev-vdW-DF2, all of them were too strong. RPBE's error is mostly that of NH₃ and two alkanes, which it binds too weakly or not at all. In rev-vdW-DF2, 7 differences between them of over 0.2 eV (0.61 on average) were 25% off, and 100% had the right sign. So rev-vdW-DF2 missed our pass mark (0.2 eV and 25%, with differences under 50% off and 85% right in sign). Trends between faces are barely tested. No measured case had a halogen, a precursor or a large ligand, or was on Mo or a compound.", "A random 75 early fragments were searched again, about three times as hard and from another seed. In rev-vdW-DF2 that found a state over 0.1 eV lower (3% of a mean formation energy) in 6 of them, by at most 0.8 eV. The larger ones among them had had about 50 to 65 starts on PET-MAD, where later ones have 112."], "first_starts_that_became_something_else_on_PET-MAD": {"SiClN(CH3)2* + Cl*": 26, "SiN(CH3)2* + 2 Cl*": 5}, "formation_energy_eV": {"reaction": "2 CH4(g) + NH3(g) + SiH4(g) + 2 HCl(g) → SiCl2N(CH3)2* + 5.5 H2(g)", "rev-vdW-DF2": -1.35, "r²SCAN+rVV10": -1.14, "optB88-vdW": -1.4, "RPBE": 0.66, "range": "2.06 eV, 181% of their mean size (0.26 eV without RPBE)", "signs": "differ, but only by RPBE's"}, "in_rev-vdW-DF2": {"bonded": "N to 1 Si; Si to 1 Si and 1 Ti", "bonds_to_the_slab_Å": {"N5–Si(s)": [1.97], "Si10–Ti(s)": [2.61], "Si10–Si(s)": [2.82]}, "own_bonds_Å": {"C1–N5": 1.49, "N5–C6": 1.49, "N5–Si10": 1.93, "Si10–Cl11": 2.12, "Si10–Cl12": 2.16}, "bader_charge_e": -0.64, "bader_charges_e": {"C1": 0.28, "N5": -1.49, "C6": 0.28, "Si10": 1.55, "Cl11": -0.73, "Cl12": -0.71}, "work_function_eV": {"clean": 4.95, "with_it": 4.59}, "d_band_centre_of_the_bonded_atoms_when_clean_eV": 1.01, "largest_move_of_a_slab_atom_Å": 0.14, "wavenumbers_cm-1": "45 59 65 92 119 154 191 198 222 226 272 291 303 347 418 447 481 499 864 998 1071 1094 1141 1201 1384 1411 1420 1425 1442 1443 2929 2935 3007 3011 3030 3032", "poses_and_their_eV_above_it_on_the_structures_mesh": [["N to 1 Si; Si to 1 Si and 1 Ti", 0.0], ["N to 1 Si; Si to 2 Si and 1 Ti; Cl to 1 Ti", 0.04], ["N to 1 Si; Si to 2 Si and 1 Ti", 0.09]], "structure_Å": "C1 0.00 0.00 2.60; H2 0.40 0.09 3.62; H3 0.29 0.89 2.03; H4 -1.10 -0.06 2.63; N5 0.53 -1.23 1.96; C6 0.07 -2.41 2.74; H7 -1.03 -2.41 2.77; H8 0.48 -2.37 3.76; H9 0.41 -3.34 2.25; Si10 2.39 -1.19 1.44; Cl11 3.12 0.41 2.63; Cl12 3.19 -2.77 2.67; Si(s) -0.08 -1.44 0.09; Ti(s) 2.34 -1.38 -1.17"}, "run_times": ["a search for a fragment's poses with the learned potential PET-MAD (102 atoms): 560 s on 16 vCPUs (Intel Xeon).", "relaxations with a learned potential, and not DFT (102 atoms): 17 s on one shared H100.", "rev-vdW-DF2 relaxation of a slab, 6 runs (90 to 102 atoms): 52 to 294 s each on 16 vCPUs (AMD EPYC, Intel Xeon).", "rev-vdW-DF2 single point on a slab, with a search for lower electronic states, 4 runs (90 to 102 atoms): 31 to 386 s each on 16 vCPUs (AMD EPYC, Intel Xeon).", "r²SCAN+rVV10 single point on a slab, with a search for lower electronic states, 2 runs (90 to 102 atoms): 119 to 214 s each on 16 vCPUs (AMD EPYC).", "optB88-vdW single point on a slab, with a search for lower electronic states, 2 runs (90 to 102 atoms): 33 to 45 s each on 16 vCPUs (AMD EPYC).", "RPBE single point on a slab, with a search for lower electronic states, 2 runs (90 to 102 atoms): 41 to 44 s each on 16 vCPUs (AMD EPYC).", "rev-vdW-DF2 force constants of an adsorbate by finite differences in the DFT code, 2 runs (102 atoms): 566 to 2,453 s each on 16 vCPUs (AMD EPYC, Intel Xeon)."]}